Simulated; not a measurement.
{"formula": "Cu3POSe3", "space_group": "Cm", "property": "relaxed structure and formation energy", "method": {"name": "r²SCAN", "program": "dft", "known_error": "On compounds other than oxides and halides in our tests, it missed measured formation enthalpies by 0.06 eV per atom and volumes by 1.6% on average. Its competing phases and elements may have used one too. Put on one zero, their energies agreed within 0.13 meV per atom in nine of ten, but about one magnetic run in fifty ended in another state."}, "notes": ["The hull is built from a list of measured and predicted phases of these elements, in the same method. Most of those were relaxed by a learned potential and then loosely by DFT, which in a few left the potential's cell as it was.", "In our tests the cohesive energies of 22 transition metals missed by 0.4 eV per atom on average, and a compound carries its elements' errors in proportion.", "A label such as Cu1 counts that element's sites, in the structure's order.", "Our list of phases has no other structure of this formula, so none was compared.", "r²SCAN binds monovalent Cu in oxides too weakly against divalent Cu and the metal, by about 0.1 eV for each Cu atom in our test against measurement. So it makes Cu₂O unstable against CuO and Cu, though the real one is stable.", "r²SCAN puts Cu's and Ag's filled d levels too high, so such a compound's gap is typically 0.6 to 1.1 eV too narrow, and can close."], "caution": "Some of these results are doubtful; see the notes after them.", "values": {"formation_energy_eV_per_atom": -0.414, "energy_above_hull_meV_per_atom": 122, "cohesive_energy_eV_per_atom": 3.6, "band_gap_eV": 0.49, "gap_is_direct": false, "least_direct_gap_eV": 0.74, "density_g_per_cm3": 5.22, "volume_Å3_per_atom": 18.88, "magnetic_order": "none", "dimensions_of_bonding": 3, "is_polar": true, "nearest_neighbours_Å": {"P–O": 1.53, "Cu–O": 2.19, "P–Se": 2.28, "Cu–Se": 2.32}, "neighbours": {"Cu1": "3 Se at 2.32 Å and 2 Cu at 2.80 Å [CuSe₃ trigonal plane]", "Cu2": "1 O at 2.19 Å, 3 Se (1 at 2.38, 1 at 2.41 and 1 at 2.44 Å) and 1 Cu at 2.80 Å [CuOSe₃, with angles of 91 to 122°]", "P": "1 O at 1.53 Å and 3 Se at 2.28 Å", "O": "1 P at 1.53 Å and 2 Cu at 2.19 Å", "Se1": "1 P at 2.28 Å and 3 Cu (1 at 2.32 and 2 at 2.44 Å)", "Se2": "1 P at 2.28 Å and 3 Cu (1 at 2.32, 1 at 2.38 and 1 at 2.41 Å)"}, "lowest_mixture_of_other_formulas": [{"formula": "CuSe", "space_group": "P-3m1", "share_of_atoms": 0.55, "formation_energy_eV_per_atom": -0.203, "structure_is_from": "our own calculations"}, {"formula": "Cu3PSe4", "space_group": "Pmn2_1", "share_of_atoms": 0.2, "formation_energy_eV_per_atom": -0.206, "structure_is_from": "the Materials Project"}, {"formula": "P2O5", "space_group": "Pnma", "share_of_atoms": 0.175, "formation_energy_eV_per_atom": -2.118, "structure_is_from": "the Materials Project"}, {"formula": "CuP2", "space_group": "P2_1/c", "share_of_atoms": 0.075, "formation_energy_eV_per_atom": -0.169, "structure_is_from": "the Materials Project"}], "energy_above_that_mixture_meV_per_atom": 122}, "structure": {"cell": {"a": 8.215, "b": 7.454, "c": 6.353, "beta": 129.07}, "sites": [["Cu", "2a", 0, 0, 0], ["Cu", "4b", 0.1694, 0.282, 0.5932], ["P", "2a", 0.6441, 0, 0.1264], ["O", "2a", 0.5835, 0, 0.31], ["Se", "2a", 0.9981, 0, 0.364], ["Se", "4b", 0.0346, 0.264, 0.8372]], "relaxed_in": "r²SCAN", "before_relaxation": {"source": "a calculated one from the Open Quantum Materials Database", "space_group": "Cm", "cell": {"a": 8.16, "b": 7.515, "c": 6.386, "beta": 128.81}, "sites": [["Cu", "2a", 0, 0, 0], ["Cu", "4b", 0.1346, 0.287, 0.5557], ["P", "2a", 0.613, 0, 0.0941], ["O", "2a", 0.5472, 0, 0.2745], ["Se", "2a", 0.9699, 0, 0.3426], ["Se", "4b", 0.0065, 0.2642, 0.8105]]}}, "notes_on_the_results": {"notes": ["DFT reaches this structure both by itself and after a learned potential has taken the relaxation's first steps. No distortion of lower symmetry was looked for, except any that an order of spins or orbitals brings, so the crystal may be unstable against one.", "With a gap as narrow as this crystal's, r²SCAN can put the wrong valley lowest, as it does in Ge.", "Through its 3 Se, Cu1 shares corners with 6 Cu (Cu–Se–Cu 73 to 125°) and 3 P. Through its 1 O and 3 Se, Cu2 shares corners with 7 Cu (Cu–Se/O–Cu 73 to 125°) and 4 P. Through its 1 O and 3 Se, P shares corners with 11 Cu.", "The formation energy is relative to fcc Cu, black P (measured enthalpies usually start from red P or else from white P, which lies higher), O₂ molecules and trigonal Se.", "No moments survive from a start with parallel spins.", "The band gap is indirect, from the zone-boundary point k = (1, 0, −0.5) to Γ. The least direct gap lies at the zone-boundary point k = (1, 0, −0.5). Here k is in the reciprocal axes of the conventional cell."]}, "run_times": {"relaxation_and_ground_state": ["The learned potential PET-MAD, first guess at the structure, which DFT may not use (8 atoms): 11 s on 4 vCPUs (AMD EPYC).", "r²SCAN single point, 5 runs (8 atoms): from 19 s (60 k-points, spin-polarised) to 33 s (288 k-points) on 4 vCPUs, summing to 2.1 min.", "r²SCAN relaxation (8 atoms, 120 k-points, 7 steps): 11 s on 16 vCPUs (AMD EPYC).", "r²SCAN relaxation (8 atoms, 60 k-points, 6 steps): 14 s on 4 vCPUs (AMD EPYC).", "r²SCAN single point with band energies (8 atoms, 150 k-points, bands at 259 k-points): 16 s on 16 vCPUs (AMD EPYC).", "r²SCAN single point with band energies (8 atoms, 150 k-points, bands at 20 k-points): 24 s on 4 vCPUs (Intel Xeon).", "Together these used 19 vCPU-minutes."]}}